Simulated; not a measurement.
{"step": "Zr(C2H5)Cp2Cl* → ZrCp2Cl* + C2H5*", "abbreviations": {"Cp": "cyclopentadienyl, C5H5"}, "face": "D0₂₃-ZrAl₃(110)", "about": "Part of a network of reactions for the thermal atomic layer deposition of ZrAl3 on itself. The slab was cut from the crystal at rev-vdW-DF2's lattice (a = 4.007, c = 17.296 Å), and is 8.6 Å thick, with its lowest 57% of atoms held and Al outermost. In rev-vdW-DF2 it had the lowest surface energy of 26 endings of 5 low-index faces that aren't polar, each in its smallest cell, at chemical potentials midway between those of the film's equilibria with its two neighbouring solids. In rev-vdW-DF2's tests of this slab with Cl, CO and an adatom, a finer k-mesh than the energies' moved an energy of adsorption by up to 0.03 eV (1.9%), a wider cell (where the site was the same) by 0.01 eV (0.7%), and more held layers by 0.05 eV (3.6%), where the percentages are of those energies' mean size. The film is taken to be this form of the crystal, though it may grow in another, or be amorphous.", "method": "Plane-wave PAW DFT in our DFT code. rev-vdW-DF2 made the structures and vibrations, from starts that learned potentials proposed, and r²SCAN+rVV10, optB88-vdW and RPBE are single points on those structures. optB88-vdW is close kin to rev-vdW-DF2, so their agreement shows little, and RPBE has no dispersion, so it binds large fragments too weakly. A star marks what is adsorbed. Each fragment is alone in its cell on a clean face, where a film that grows is crowded and rough. Energies are electronic, with no zero-point energy unless they say so. The slab is Al110Zr30, with its lowest 80 atoms held, in a cell of 2.45 nm² by 30 Å, with a dipole correction. Its k-mesh is 2×2 shifted for structures and 2×2 shifted for energies, which are extrapolated from a Gaussian smearing of 0.2 eV. Each energy had a search for lower electronic states. rev-vdW-DF2's also tested for a magnet, and the other methods have spin only where it found one. Wavenumbers are with the slab held still, so by the reduced mass the stretch of a bond to one of its atoms is too low, by up to about half where that atom is much the lighter. Reactants and products are each at their lowest found, and apart, from runs that aren't among those timed here. Atoms count as bonded within 1.22 times the sum of their covalent radii plus 0.1 Å, and hollows of different stacking aren't told apart.", "search": "The learned potential PET-MAD began 18 scans and 40 guesses with the bonds half made, and refined the lowest, which it also tried at 24 other places. Another learned potential climbed from 32 copies of the lowest tops. DFT tried 2 of the lowest paths, and a lower one may exist. Moves between sites and conformers are taken to be faster than the step. One calculator jumped between all these structures, which is the likely cause of any warning on its trajectory's energy.", "known_errors": ["Against 15 barriers of small molecules on Ru, Rh, Ir and NiAl, derived from measurements (three are those of functionals that match molecular beams, one of them RPBE), the mean absolute error was 0.41 eV (46% of the mean size) in rev-vdW-DF2, 0.50 (55%) in r²SCAN+rVV10, 0.35 (39%) in optB88-vdW and 0.16 (18%) in RPBE. On average rev-vdW-DF2 put the 7 from the gas 0.56 eV (77%) too low, the 5 splittings on the surface 0.29 eV (31%) too low and the 3 recombinations 0.28 eV (22%) too high. In rev-vdW-DF2, 29 differences between them of over 0.2 eV (0.87 on average) were 58% off, and 86% had the right sign. So rev-vdW-DF2 missed our pass mark (0.2 eV and 25%, with differences under 50% off and 85% right in sign). RPBE met it. Trends between faces are barely tested. No measured case had a halogen, a precursor or a large ligand, or was on Mo or a silicide.", "In all 26 whole reactions that were checked against tabulated enthalpies (of metal halides, carbonyls and RuO₄), all four methods put the way from the gaseous precursor to the film too far uphill, by a mean 1.6 to 1.9 eV a molecule (47% to 57% of the mean size). Their spread doesn't show this error, and how it's shared among the steps is unknown.", "A random 162 steps were searched again on PET-MAD alone, about three times as hard and from another seed. In rev-vdW-DF2 its top was over 0.1 eV lower (about 14% of a typical barrier) in 24, and that much higher in 11. Only 10 of the lower ones were converged saddles that lead to the products, and those were at most 0.5 eV lower.", "As a test of the program alone, VASP made r²SCAN+rVV10 single points on the same structures for 1099 steps of smaller fragments without spin. Its barriers differed from our DFT code's by a mean 0.004 eV (0.6% of their mean size), and by at most 0.03."], "outcome": "The top is a saddle that was converged on DFT's forces, with a negative curvature along its mode. DFT relaxations from its two sides gave the structures before and after it. Those could stop at 0.05 eV/Å, so either may be a shelf and no true minimum.", "top_above_the_reactants_eV": {"rev-vdW-DF2": 0.3, "r²SCAN+rVV10": 0.35, "optB88-vdW": 0.35, "RPBE": 0.81, "range": "0.51 eV, 113% of their mean size (0.05 eV without RPBE)"}, "reaction_energy_eV": {"rev-vdW-DF2": -0.71, "r²SCAN+rVV10": -0.61, "optB88-vdW": -0.68, "RPBE": -0.45, "range": "0.26 eV, 42% of their mean size (0.10 eV without RPBE)", "signs": "agree"}, "rates": {"about": "By transition-state theory, at kT/h over the highest in free energy of the top and the two sides, with no tunnelling, diffusion or count of equivalent paths. Where two fragments meet, a constant is per site, and is to be multiplied by both coverages. The adsorbate's atoms vibrate harmonically on a rigid slab, with imaginary modes and those under 50 cm⁻¹ raised to that, which understates the entropy of what is loosely bound.", "°C": [200, 300, 400], "forward": {"rev-vdW-DF2_zero_point_change_to_the_top_eV": -0.03, "rev-vdW-DF2_prefactor_over_the_top_at_300_°C_per_s": "1.5e+12", "log10_rate_constant_per_s": {"rev-vdW-DF2": [9.2, 9.8, 10.1], "r²SCAN+rVV10": [8.7, 9.3, 9.7], "optB88-vdW": [8.7, 9.3, 9.8], "RPBE": [3.8, 5.3, 6.3], "range": [5.4, 4.5, 3.8], "range_without_RPBE": [0.5, 0.5, 0.4]}}, "backward": {"rev-vdW-DF2_zero_point_change_to_the_top_eV": 0.0, "rev-vdW-DF2_prefactor_over_the_top_at_300_°C_per_s": "5.0e+11", "log10_rate_constant_per_s": {"rev-vdW-DF2": [0.9, 2.8, 4.1], "r²SCAN+rVV10": [1.4, 3.2, 4.5], "optB88-vdW": [0.7, 2.6, 4.0], "RPBE": [-1.7, 0.7, 2.3], "range": [3.1, 2.5, 2.2], "range_without_RPBE": [0.7, 0.6, 0.5]}}}, "in_rev-vdW-DF2": {"apart": {"Zr(C2H5)Cp2Cl*": "Cl to 1 Al", "ZrCp2Cl*": "Zr to 1 Al; Cl to 1 Al", "C2H5*": "C to 1 Al"}, "along_the_path": {"before": {"eV_against_the_top_on_the_structures_mesh": -0.33, "parting_Zr1–C2_Å": 2.25, "bonded": "Cl to 1 Al"}, "top": {"eV_against_the_top_on_the_structures_mesh": 0.0, "parting_Zr1–C2_Å": 2.56, "bonded": "C to 1 Al; Cl to 1 Al"}, "after": {"eV_against_the_top_on_the_structures_mesh": -0.13, "parting_Zr1–C2_Å": 3.66, "bonded": "Zr to 1 Al; C to 1 Al; Cl to 1 Al"}}, "at_the_top": {"bonds_to_the_slab_Å": {"C2–Al(s)": [2.22], "Cl29–Al(s)": [2.36]}, "own_bonds_Å": {"Zr1–C2": 2.56, "C2–C5": 1.52, "Zr1–C9": 2.51, "Zr1–C11": 2.5, "C9–C11": 1.43, "Zr1–C13": 2.53, "C11–C13": 1.41, "Zr1–C15": 2.55, "C13–C15": 1.42, "Zr1–C17": 2.56, "C9–C17": 1.42, "C15–C17": 1.42, "Zr1–C19": 2.56, "Zr1–C21": 2.58, "C19–C21": 1.41, "Zr1–C23": 2.53, "C21–C23": 1.42, "Zr1–C25": 2.48, "C23–C25": 1.42, "Zr1–C27": 2.48, "C19–C27": 1.42, "C25–C27": 1.42, "Zr1–Cl29": 2.63}, "bader_charge_e": -0.5, "bader_charges_e": {"Zr1": 1.86, "C2": -0.68, "C5": 0.03, "C9": -0.16, "C11": -0.14, "C13": -0.12, "C15": -0.17, "C17": -0.12, "C19": -0.13, "C21": -0.15, "C23": -0.14, "C25": -0.15, "C27": -0.16, "Cl29": -0.82}, "work_function_eV": {"clean": 4.21, "with_it": 3.48}, "largest_move_of_a_slab_atom_Å": 0.18, "wavenumbers_cm-1": "314i 29 35 44 52 57 68 70 107 132 153 155 176 197 203 209 214 251 262 269 285 307 324 327 583 593 595 600 607 748 791 792 799 802 815 818 829 831 832 833 851 888 898 906 910 989 1002 1006 1010 1013 1031 1049 1054 1057 1059 1116 1123 1125 1247 1249 1331 1357 1360 1367 1368 1369 1420 1424 1428 1432 1433 1451 2906 2921 2954 2973 3073 3097 3098 3117 3130 3137 3140 3147 3150 3160 3166", "structure_Å": "Zr1 0.00 0.00 3.28; C2 0.14 -2.20 1.99; H3 -0.68 -1.60 1.57; H4 1.16 -1.88 1.73; C5 -0.11 -3.44 2.83; H6 0.63 -4.22 2.59; H7 -1.10 -3.88 2.59; H8 -0.09 -3.28 3.92; C9 -1.79 -1.11 4.64; H10 -1.55 -2.02 5.18; C11 -1.68 0.22 5.12; H12 -1.34 0.52 6.11; C13 -2.12 1.10 4.11; H14 -2.15 2.18 4.17; C15 -2.51 0.32 2.99; H16 -2.90 0.70 2.04; C17 -2.34 -1.05 3.33; H18 -2.59 -1.90 2.70; C19 2.36 0.87 3.76; H20 2.73 1.70 3.16; C21 2.53 -0.50 3.45; H22 3.07 -0.89 2.59; C23 1.86 -1.26 4.44; H24 1.82 -2.35 4.50; C25 1.29 -0.36 5.37; H26 0.75 -0.63 6.28; C27 1.58 0.97 4.94; H28 1.28 1.89 5.43; Cl29 0.02 2.50 2.45; Al(s) -0.01 -2.77 -0.16; Al(s) -0.19 2.38 0.11"}}, "notes": ["Whatever has over nine atoms other than H is in a wider cell than the rest. Each energy is taken against its own cell's clean slab."], "run_times": ["a search for a fragment's poses with the learned potential PET-MAD (169 atoms): 1,705 s on 16 vCPUs (Intel Xeon).", "a search for a step's saddles with the learned potential PET-MAD (169 atoms): 3,975 s on 16 vCPUs (Intel Xeon).", "rev-vdW-DF2 search for a saddle and its ends in our DFT code, with the learned potential PET-MAD choosing the steps, 2 runs (169 atoms): 2,137 to 7,771 s each on 16 vCPUs (Intel Xeon).", "rev-vdW-DF2 relaxation of a slab in our DFT code (140 atoms): 65 s on 16 vCPUs (AMD EPYC).", "rev-vdW-DF2 single point on a slab in our DFT code, with a search for lower electronic states, 3 runs (140 to 169 atoms): 97 to 773 s each on 16 vCPUs (AMD EPYC, Intel Xeon).", "r²SCAN+rVV10 single point on a slab in our DFT code, with a search for lower electronic states, 2 runs (140 to 169 atoms): 175 to 462 s each on 16 vCPUs (AMD EPYC, Intel Xeon).", "optB88-vdW single point on a slab in our DFT code, with a search for lower electronic states, 2 runs (140 to 169 atoms): 56 to 69 s each on 16 vCPUs (AMD EPYC).", "RPBE single point on a slab in our DFT code, with a search for lower electronic states, 2 runs (140 to 169 atoms): 41 to 90 s each on 16 vCPUs (AMD EPYC, Intel Xeon).", "searches for saddles and their ends with a learned potential, and not DFT (169 atoms): 34 s on one shared H100.", "rev-vdW-DF2 force constants of an adsorbate by finite differences in our DFT code, 5 runs (169 atoms): 1,224 to 2,855 s each on 16 vCPUs (AMD EPYC, Intel Xeon)."]}